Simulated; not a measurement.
{"property": "core-level binding energies and their shifts (XPS)", "surface": "bare Ge(100), with buckled dimers (p(2×2))", "species": "SiH3Cl (chlorosilane), after a reaction on the surface. It is split into SiH3 (bonded to the surface's Ge) and Cl (bonded to the surface's Ge). Within the adsorbate 1 Si–Cl bond opened.", "structure_from": "r²SCAN+rVV10 in our DFT code relaxed it, after a search with a learned potential. That search was for the whole adsorbate and met this product on the way, so other products may lie lower, and the barrier to it wasn't calculated. In that functional it lies at -1.51 eV from the clean slab and the free adsorbate.", "series": ["Core levels of the products of the adsorption of the chlorosilanes on bare Ge(100), with buckled dimers (p(2×2)), changing the number of Cl"], "slab": "The slab was cut from the bulk crystal, with 7 atomic layers and an H-capped back. The lowest 2 layers and their H are held. Here its cell has 56 Ge, 19 H, Si and Cl in all, on 1.28 nm², which makes 0.78 of the added species per nm². The p(2×2) buckling stands in for the real face's closely related c(4×2).", "definition": "A binding energy is the energy that takes one electron out of that atom's core shell, with the other electrons relaxed and the nuclei held, as in the main line of an X-ray photoelectron spectrum (XPS). It counts from the clean face's vacuum level, with the substrate's own lines held where they are on the clean face, as spectra are aligned in practice. A measured spectrum counts from the sample's Fermi level, and so lies several eV lower, so it's the distances between the lines here, the substrate's included, that compare with one. A shift is this line less the other, so that a positive one is a higher binding energy. Its initial-state part is the change in the depth of the shell's Kohn–Sham level without a hole, and its final-state part is the rest, which is negative where the hole is better screened. Satellites, multiplets and vibrations are left out.", "method": "Plane-wave PAW DFT in VASP 6.6.1, in r²SCAN, HSE06 and PBEsol, all on that one structure, with a cutoff of 450 eV, real-space projectors, Gaussian smearing of 0.05 eV, a shifted 2×2 mesh, and the Coulomb kernel cut off across the vacuum. The PAW files are Ge_d, H, Si_GW and Cl_GW. Each energy is the difference of two self-consistent total energies, with and without the hole (ΔSCF). The hole is spherical and has no spin, and the rest of the core is frozen. The runs have no spin. The electron leaves the slab. Our own classical correction turns the thin slab, with a hole in every cell, into a thick solid with one hole. It treats the hole as a charge in a layered dielectric (after Komsa and Pasquarello, Phys. Rev. Lett. 110, 095505, 2013), whose permittivity is the slab's own answer to a field in r²SCAN. With a hole the bands' fillings are held, with few or no empty bands, so VASP's warnings of too few bands and of their order are expected. The energy is minimised until a step gains under 3 meV, or for at most 16 steps (twice, if those still gain over 30), in PBEsol from the ground state's orbitals, and then in each other functional from the last one's. That aims at the state which grows out of the ground state, though where the hole pulls an empty level down, electrons can drift into it. Ge's 3d shell is in the valence, so a hole in its 3p shell stands in for one in 3d. HSE06 took one point of that mesh, plus r²SCAN's change from there to the whole mesh. Charges are Bader's, from critic2, and count the hole's own. They're only a rough guide to a shift, since a hole makes its atom's basin swell, and the border between two atoms of one element moves easily. So a species' gain of Bader electrons overstates what the hole draws from the slab, most of all where its atom is bonded to the surface. A bond here is a distance within about 0.4 Å of the sum of two covalent radii. For H that is 0.3 Å, so a line's fragment may be named without an H that bridges to the surface.", "scale": "The calculation gives only differences, so each functional is made to match one measured line of each element, which no shift depends on: Si 2p3/2 at 107.1 eV in SiH4 gas (our estimate from the 107.3 eV that Ozaki et al., 2016 give for Si 2p, which we take for the doublet's centre); Cl 2p3/2 at 207.39 eV in HCl gas (as given by Beach, 1985); Ge 3d5/2 at 36.85 eV in GeH4 gas (our estimate from the unresolved doublet's 36.9 eV in Perry and Jolly, 1973, on a later calibration).", "known_errors": "Our lab check was on bare and ended faces of Si, Ge, diamond and SiC, small organic molecules on Si and Ge, and bare III–V faces. r²SCAN missed 31 measured shifts between two lines of one element in one sample by 0.12 eV on average, or 25% of their mean size (HSE06 by 0.12 eV and PBEsol by 0.14 eV), and by 0.6 at most, and had the right sign in 24 of the 25 of 0.2 eV or more. It missed 6 distances between lines of unlike elements by 0.17 eV on average, or 0.06% (HSE06 by 0.16 eV and PBEsol by 0.24 eV), and by 0.3 at most. In a change of those from one species or surface to another it missed by 0.23 eV, or 25% of the changes' mean size. That met our own marks. It had no case like this one, with such a species on this sort of substrate, so these values' errors may be larger. On the molecules by which we chose the PAW files, r²SCAN's shifts differed on average from those of all-electron PySCF, whose whole core relaxes, by 0.18 eV for Si (7%; 6 molecules; 0.11 eV in the final-state part alone), 0.09 eV for Cl (3%; 7 molecules; 0.03 eV in the final-state part alone) and 0.04 eV for Ge (1%; 5 molecules; 0.10 eV in the final-state part alone). In tests on a few insulators and semiconductors, a line moved by 0.03 eV on average and 0.16 at most with the holes twice as far apart, at the same coverage (21 holes, in PBEsol); by 0.03 eV on average and 0.10 at most with a thicker slab (9 holes, in PBEsol); by 0.01 eV on average and 0.08 at most with a finer k-mesh (15 holes, in PBEsol); by 0.03 eV on average and 0.13 at most with a cutoff of 600 eV and exact projectors (9 holes, in r²SCAN). No shift of a surface species from a free molecule was checked against measurements, and such a one also has the error of the face's vacuum level. The lines are for this coverage, and include the field of the species in the other cells. In three PBEsol tests outside metals, a quarter of the coverage moved a line by 0.14 to 0.37 eV, or 14 to 27% of the species' change to the vacuum level. A line also depends on its structure: bonds 0.02 Å shorter moved one molecule's Hf 4f by 0.22 eV.", "substrate": {"about": "Its own lines are of a hole on one atom near the clean slab's middle, which is only 4 Å under its outermost atoms, moved by their initial-state shifts to the mean of that element's atoms there.", "binding_energy_eV": {"Ge 3d5/2": {"r²SCAN": 33.8, "HSE06": 33.82, "PBEsol": 33.82}}, "standard_deviation_of_those_atoms'_levels_in_r²SCAN_eV": {"Ge": 0.07}, "electronic_permittivity_in_the_slab's_middle_in_r²SCAN": 15.5, "change_of_the_vacuum_level_from_the_clean_face's_in_r²SCAN_eV": 0.2}, "lines": [{"line": "Si 2p3/2", "atom": "Si1", "which_is": "Si in SiH3, bonded to 3 H, and to Ge of the surface", "atoms_like_it_with_itself": 1, "bond_lengths_ang": {"H": [1.48, 1.48, 1.49], "surface Ge": [2.37]}, "height_over_the_clean_face's_outermost_heavy_atom_ang": 1.8, "binding_energy_eV": {"r²SCAN": 104.89, "HSE06": 104.88, "PBEsol": 104.84}, "shifts": [{"from": "free SiH3Cl's Si bonded to 3 H and Cl", "eV": {"r²SCAN": -3.16, "HSE06": -3.19, "PBEsol": -3.16}, "initial-state_part_in_r²SCAN_eV": -0.7, "final-state_part_in_r²SCAN_eV": -2.46}], "in_r²SCAN": {"bader_charge_without_and_with_the_hole_e": [2.11, 1.12], "species'_gain_of_bader_electrons_with_the_hole": 0.78, "correction_for_the_hole's_images_already_included_eV": 2.58}}, {"line": "Cl 2p3/2", "atom": "Cl2", "which_is": "Cl, bonded to Ge of the surface", "atoms_like_it_with_itself": 1, "bond_lengths_ang": {"surface Ge": [2.2]}, "height_over_the_clean_face's_outermost_heavy_atom_ang": 1.6, "binding_energy_eV": {"r²SCAN": 203.09, "HSE06": 203.04, "PBEsol": 203.08}, "shifts": [{"from": "free SiH3Cl's Cl bonded to Si", "eV": {"r²SCAN": -3.17, "HSE06": -3.19, "PBEsol": -3.2}, "initial-state_part_in_r²SCAN_eV": -0.51, "final-state_part_in_r²SCAN_eV": -2.66}], "in_r²SCAN": {"bader_charge_without_and_with_the_hole_e": [-0.57, 0.07], "species'_gain_of_bader_electrons_with_the_hole": 0.29, "correction_for_the_hole's_images_already_included_eV": 2.47}}, {"line": "Ge 3d5/2", "atom": "Ge3", "which_is": "surface Ge bonded to 3 Ge, and to Cl of the species", "atoms_like_it_with_itself": 1, "bond_lengths_ang": {"Ge": [2.46, 2.46, 2.51], "species Cl": [2.2]}, "height_over_the_clean_face's_outermost_heavy_atom_ang": -0.5, "binding_energy_eV": {"r²SCAN": 34.25, "HSE06": 34.3, "PBEsol": 34.23}, "shifts": [{"from": "the substrate's own line", "eV": {"r²SCAN": 0.45, "HSE06": 0.48, "PBEsol": 0.41}, "initial-state_part_in_r²SCAN_eV": 0.24, "final-state_part_in_r²SCAN_eV": 0.21}], "in_r²SCAN": {"bader_charge_without_and_with_the_hole_e": [0.43, 0.18], "correction_for_the_hole's_images_already_included_eV": 2.26}}, {"line": "Ge 3d5/2", "atom": "Ge4", "which_is": "surface Ge bonded to 3 Ge, and to Si of the species", "atoms_like_it_with_itself": 1, "bond_lengths_ang": {"Ge": [2.46, 2.46, 2.51], "species Si": [2.37]}, "height_over_the_clean_face's_outermost_heavy_atom_ang": -0.4, "binding_energy_eV": {"r²SCAN": 33.83, "HSE06": 33.88, "PBEsol": 33.86}, "shifts": [{"from": "the substrate's own line", "eV": {"r²SCAN": 0.03, "HSE06": 0.06, "PBEsol": 0.03}, "initial-state_part_in_r²SCAN_eV": -0.07, "final-state_part_in_r²SCAN_eV": 0.1}], "in_r²SCAN": {"bader_charge_without_and_with_the_hole_e": [-0.15, -0.64], "correction_for_the_hole's_images_already_included_eV": 2.27}}], "agreement_of_the_functionals": {"shifts_whose_sign_they_agree_on": 3, "shifts_whose_sign_they_disagree_on": 0, "other_shifts_within_0.1_eV_of_zero_in_one_or_more": 1, "their_mean_span": "0.04 eV, or 2% of the shifts' mean size"}, "clean_face's_top_atoms'_binding_energies_in_r²SCAN_eV": ["Ge bonded to 3 Ge, 0.0 Å deep: 33.29", "Ge bonded to 4 Ge, 1.6 Å deep: 33.65", "Ge bonded to 3 Ge, 0.8 Å deep: 33.86"], "structure": {"about": "In Å, with z along the outward normal. The atoms with lines are numbered, and the rest of the species and the slab's nearest atoms follow.", "cell_ang": [[11.313, 0.0, 0.0], [0.0, 11.313, 0.0], [0.0, 0.0, 23.0]], "atoms": ["Si1 0.00 0.00 0.00", "Cl2 2.83 -2.83 -0.23", "Ge3 2.38 -2.37 -2.34", "Ge4 0.60 -0.60 -2.21", "H -0.54 -1.18 0.71", "H 1.18 0.53 0.72", "H -1.05 1.05 -0.08", "Ge 1.51 1.29 -3.49", "Ge 1.29 -4.30 -3.43", "Ge 4.30 -1.29 -3.43", "Ge -1.29 -1.50 -3.49", "Ge 0.06 -2.90 -5.04", "Ge 2.91 -0.06 -5.03"]}, "run_times": ["the ground state of a slab in VASP, in PBEsol and then r²SCAN, with its answer to a field (77 atoms): 1,231 s on 16 vCPUs (Intel Xeon).", "the ground state of a slab in VASP, in PBEsol and then r²SCAN and then HSE06 (77 atoms): 2,127 s on 16 vCPUs (AMD EPYC).", "a core hole of a slab in VASP, in PBEsol and then r²SCAN, 4 runs (77 atoms): 386 to 650 s each on 16 vCPUs (AMD EPYC, Intel Xeon).", "a core hole of a slab in VASP, in PBEsol and then r²SCAN and then HSE06, 4 runs (77 atoms): 1,099 to 1,563 s each on 16 vCPUs (AMD EPYC, Intel Xeon)."]}